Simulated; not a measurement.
{"formula": "AgCu3O2", "space_group": "R-3m", "property": "point defect", "of": {"defect": "Ag vacancy"}, "method": {"name": "HSE06 supercell at one k-point, with the atoms held where r²SCAN left them after a search in PBEsol, and corrected for its size", "program": "VASP 6.6.1, with our DFT code for the band gap and the permittivities, and pydefect 0.10.1 for the correction"}, "notes": ["Charges from +1 to −1 were calculated, in a supercell of 54 atoms whose images lie 9.8 Å apart. There, at one mean-value k-point, away from Γ, VASP relaxed nine defect structures with PBEsol, and then, with r²SCAN, the best at each charge that the defect held. A relaxation stops, often at its first step in the second functional, once it is predicted to gain under 4 meV more in the first or 8 meV in the second, and that gain is counted. One that runs out of steps may have up to 50 meV left. The size correction (after Kumagai and Oba) uses a static permittivity of 7.6 to 10.5 by axis.", "A shallow level's depth isn't the hybrid's own, since the model takes its mass and permittivity from the study in r²SCAN.", "The remaining notes are on the crystal's structure and ground state.", "r²SCAN binds monovalent Cu in oxides too weakly against divalent Cu and the metal, by about 0.1 eV for each Cu atom in our test against measurement. So it makes Cu₂O unstable against CuO and Cu, though the real one is stable.", "r²SCAN puts Cu's and Ag's filled d levels too high, so such a compound's gap is typically 0.8 to 1.5 eV too narrow, and can close."], "caution": "Some of these results are doubtful; see the notes after them.", "values": {"host_band_gap_eV": 1.95, "stable_charges": [0, -1], "transition_levels": [{"charges": "0/-1", "above_valence_band_eV": 0.12, "below_conduction_band_eV": 1.83, "kind": "shallow acceptor"}]}, "structure": {"cell": {"a": 5.671, "c": 9.123}, "sites": [["Ag", "3a", 0, 0, 0], ["Cu", "9e", 0.5, 0, 0], ["O", "6c", 0, 0, 0.2457]], "relaxed_in": "r²SCAN", "starting_structure": "a calculated one from the Open Quantum Materials Database"}, "ground_state": {"method": "r²SCAN", "program": "our DFT code", "energy_above_hull_meV_per_atom": 77, "magnetic_order": "none"}, "notes_on_the_results": {"notes": ["VASP then ran HSE06 on two of the defect's structures and on the perfect cell, with the atoms held. Those are the states that were stable in r²SCAN or might become so, and the hybrid hasn't tested any other charge. The valence-band top is the perfect cell's highest level, moved by r²SCAN's step from its k-point to the true top, and the gap of 1.9 eV is HSE06's by our DFT code.", "As the Fermi level rises through the gap, the defect's charge goes from 0 to −1. (0/−1) is shallow: no deeper state of its hole was found, and a hydrogen-like model with a calculated band mass of 0.79 free-electron masses binds it by roughly 0.12 eV. No positive state was found to be stable in the gap.", "Counting from the valence-band top, the study from r²SCAN's energies, in the same gap, has (0/−1) shallow, about 0.12 eV from the valence-band top by a hydrogen-like model.", "At a charge of −1, its 2 nearest O (at first 2.24 Å away) move about 0.1 Å inwards.", "In HSE06 some of the charge is in a band at a charge of 0, so that state is left out.", "These further numbers aren't settled. A state at a charge of 0 isn't counted, since some of the charge is in a band. If it is counted, then by HSE06's own states, at 0 and −1, (0/−1) lies 0.28 eV above the valence-band top. The energy of so spread a hole depends on the cell. At its one k-point, the perfect crystal's highest filled level lies 0.12 eV below the valence-band top, and the hole gains up to 0.17 eV by exchange with itself.", "The remaining notes are on the crystal's structure and ground state.", "The crystal's relaxation moved far from the starting structure."], "on_the_method": {"known_error": "This sort of defect wasn't checked systematically, but donors' levels deeper than 0.1 eV were 0.3 eV from measured ones on average, and anion vacancies' 0.5 eV."}}, "run_times": {"this_property": ["Our DFT code, r²SCAN single point (6 atoms, 5×5×5 k-mesh): 5 s on 4 vCPUs (Intel Xeon).", "Our DFT code, HSE06 single point with band energies (6 atoms, 175 k-points, bands at 4 k-points): 43 s on 16 vCPUs (AMD EPYC).", "Our DFT code, r²SCAN single point with band energies (6 atoms, 200 k-points, bands at 4 k-points): 5 s on 4 vCPUs (Intel Xeon).", "Our DFT code, r²SCAN DFPT Γ-point phonons, permittivity and Born charges with their ground state (6 atoms, 7×7×7 k-mesh, further k-points of its own for the field's response): 22 s on 16 vCPUs (AMD EPYC).", "pydefect, finite-size charge corrections, 9 runs: 2 s each on 4 vCPUs, summing to 18 s.", "Its runs, timed or not, include those on the perfect crystal, and the semilocal search for the defect's structures."]}}